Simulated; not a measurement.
{"formula": "MgMnRu4Ga2", "space_group": "P4/mmm", "property": "relaxed structure and formation energy", "method": {"name": "r²SCAN", "program": "dft", "known_error": "On magnetic metals in our tests, it missed measured formation enthalpies by 0.08 eV per atom and volumes by 2% on average. Its competing phases and elements may have used any of our builds. Put on one zero, their energies agreed within 0.13 meV per atom in nine of ten, but about one magnetic run in fifty ended in another state."}, "notes": ["A learned potential took the relaxation's first steps, and DFT finished it. No distortion of lower symmetry was looked for, except any that an order of spins or orbitals brings, so the crystal may be unstable against one.", "The hull is built from a list of measured and predicted phases of these elements, in the same method. Most of those were relaxed by a learned potential and then loosely by DFT, which in a few left the potential's cell as it was.", "In our tests the cohesive energies of 22 transition metals missed by 0.4 eV per atom on average, and a compound carries its elements' errors in proportion.", "The states at the Fermi level are averaged over about 0.1 eV.", "A label such as Ga1 counts that element's sites, in the structure's order.", "Our list of phases has no other structure of this formula, so none was compared.", "r²SCAN can give a metal moments that are too large, or that the real one lacks, and can choose the wrong order."], "caution": "Some of these results are doubtful; see the notes after them.", "structure": {"cell": {"a": 4.245, "c": 6.053}, "sites": [["Mg", "1a", 0, 0, 0], ["Mn", "1d", 0.5, 0.5, 0.5], ["Ru", "4i", 0, 0.5, 0.2593], ["Ga", "1b", 0, 0, 0.5], ["Ga", "1c", 0.5, 0.5, 0]], "relaxed_in": "r²SCAN", "before_relaxation": {"source": "a calculated one from the Open Quantum Materials Database", "space_group": "P4/mmm", "cell": {"a": 4.252, "c": 6.066}, "sites": [["Mg", "1a", 0, 0, 0], ["Mn", "1d", 0.5, 0.5, 0.5], ["Ru", "4i", 0, 0.5, 0.2612], ["Ga", "1b", 0, 0, 0.5], ["Ga", "1c", 0.5, 0.5, 0]]}}, "values": {"formation_energy_eV_per_atom": -0.226, "energy_above_hull_meV_per_atom": 59, "cohesive_energy_eV_per_atom": 4.7, "band_gap_eV": 0.0, "states_at_fermi_level_per_eV_per_atom": 0.69, "unenhanced_sommerfeld_coefficient_mJ_per_K2_per_mol_of_atoms": 1.64, "density_g_per_cm3": 9.48, "volume_Å3_per_atom": 13.63, "magnetic_order": "antiferromagnetic", "kind_of_order_is_decided_in_this_method": true, "net_moment_μB_per_formula_unit": 0.0, "dimensions_of_bonding": 3, "is_polar": false, "nearest_neighbours_Å": {"Mn–Ru": 2.57, "Ru–Ga": 2.57, "Mg–Ru": 2.64}, "neighbours": {"Mg": "8 Ru at 2.64 Å and 6 Ga (4 at 3.00 and 2 at 3.03 Å)", "Mn": "8 Ru at 2.57 Å and 6 Ga (4 at 3.00 and 2 at 3.03 Å)", "Ru": "2 Mn at 2.57 Å, 4 Ga (2 at 2.57 and 2 at 2.64 Å), 2 Mg at 2.64 Å and 6 Ru (1 at 2.91, 4 at 3.00 and 1 at 3.14 Å)", "Ga1": "8 Ru at 2.57 Å, 4 Mn at 3.00 Å and 2 Mg at 3.03 Å", "Ga2": "8 Ru at 2.64 Å, 4 Mg at 3.00 Å and 2 Mn at 3.03 Å"}, "lowest_mixture_of_other_formulas": [{"formula": "Ru2MnGa", "space_group": "Fm-3m", "share_of_atoms": 0.5, "formation_energy_eV_per_atom": -0.337, "structure_is_from": "the Materials Project"}, {"formula": "MgRu2Ga2", "space_group": "P4/mbm", "share_of_atoms": 0.312, "formation_energy_eV_per_atom": -0.324, "structure_is_from": "OQMD"}, {"formula": "Mg3Ru2", "space_group": "P4_132", "share_of_atoms": 0.104, "formation_energy_eV_per_atom": -0.138, "structure_is_from": "the Materials Project"}, {"formula": "Ru", "share_of_atoms": 0.083}], "energy_above_that_mixture_meV_per_atom": 59}, "notes_on_the_results": {"notes": ["The formation energy is relative to hcp Mg, antiferromagnetic δ-Mn (lower in r²SCAN than its usual form), hcp Ru and α-Ga.", "A non-collinear magnetic order, of which none was calculated, is likely to be lower."]}, "run_times": {"relaxation_and_ground_state": ["The learned potential PET-OMat, first guess at the structure, which DFT may not use (8 atoms): 6 s on 4 vCPUs (Intel Xeon).", "r²SCAN single point, 2 runs (8 atoms, spin-polarised): 38 s (96 k-points) and 43 s (294 k-points, light settings) on 4 vCPUs (Intel Xeon).", "r²SCAN relaxation, 2 runs (spin-polarised): 21 s (8 atoms, 360 k-points, 6 steps) and 21 s (16 atoms, 200 k-points, 4 steps) on 16 vCPUs.", "r²SCAN single point, 9 runs (spin-polarised): from 14 s (8 atoms, 288 k-points, light settings) to 49 s (8 atoms, 810 k-points) on 4 vCPUs (Intel Xeon), summing to 4.0 min.", "r²SCAN single point, 5 runs (spin-polarised): from 7 s (16 atoms, 144 k-points, light settings) to 24 s (16 atoms, 400 k-points) on 16 vCPUs, summing to 79 s.", "r²SCAN single point with band energies (16 atoms, 400 k-points, bands at 205 k-points, spin-polarised): 1.8 min on 16 vCPUs (Intel Xeon).", "Together these used 82 vCPU-minutes."]}}